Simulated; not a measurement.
{"material": "amorphous SiO₂/largely crystalline HfO₂ with an oxide layer of 75% Li and 25% Th", "family": "dipole layers between amorphous silica and largely crystalline hafnia", "design": {"dopant": "Th", "codopant": "Li", "share": 75}, "added_cations_1e14_per_cm2": {"Li": 5.44, "Th": 1.81}, "method": "Learned potentials made this structure. NEP89 quenched the two films, and PET-MAD relaxed them, and then, with every mass set to 25 u, melted the middle of the stack at 5000 K, held it at 3200 K for 4.5 ps, cooled it to 1400 K in 9 ps and then to 100 K, and relaxed it. r²SCAN at 500 eV (PAW, Γ point, dipole correction) then relaxed it for up to 12 steps, towards 0.12 eV/Å. Atoms tagged 0 stayed where the potentials put them, and those tagged 2 moved as one body. The undoped stacks' and crystalline oxides' values were calculated beforehand in the DFT code, with the same PAW files. A threshold shift is the vacuum step of a blank, which is the same stack with a layer of HfO₂, less this stack's.", "check_against_measurements": "This method missed its check: for six elements, differences between mean shifts were 0.32 V off, where 0.25 was allowed and predicting no change gives 0.44. That supports a large change's direction, and not its size. The other quantities are unchecked. No measured shift was compared for Li. No measured shift was compared for Th.", "limits": "There is no silicon channel, gate metal or fixed charge, and the layer was put at the interface by hand. The potentials have no explicit long-range electrostatics. PET-MAD's energies favour large dipoles more than r²SCAN's do, so it probably exaggerates differences between layers. The slab's free faces can set its gap. The melt's height is fixed by an assumed volume for each oxide, which the added thickness mostly repeats.", "note": "This is one small glass. Its step scatters from glass to glass by 0.6 to 1.2 V, depending on the layer, so only the mean of many is a prediction. A state's shares are as the DFT code divides it among the atoms, and another division would give other shares.", "zero_of_the_shifts": "The blank only adds HfO₂ to HfO₂, which should shift nothing, yet its vacuum step lies 0.26 ± 0.05 V from that of the stack with no layer, for an unknown cause. So the zero of these shifts is unsure by about that much, and those from the blank were mostly more negative than the measured ones.", "threshold_shift_of_all_cells_V": {"mean": -0.895, "standard_error": 0.072, "cells": 128, "mean_from_the_stack_with_no_layer": -0.631}, "r2SCAN": {"vacuum_step_hafnia_less_silica_eV": -2.054, "slab_gap_eV": 3.422, "highest_filled_state_shares": {"O": 0.92, "Si": 0.05, "Hf": 0.0, "Li": 0.02, "Th": 0.0}, "lowest_empty_state_shares": {"O": 0.39, "Si": 0.0, "Hf": 0.61, "Li": 0.0, "Th": 0.0}, "threshold_shift_V": 0.883, "largest_force_left_eV_per_angstrom": 0.074, "dopants": {"Li": {"effective_coordination_number": 2.98, "oxygen_bond_angstrom": 1.919, "share_of_its_oxygens_on_Si": 0.5, "share_of_its_oxygens_on_Hf": 0.61}, "Th": {"effective_coordination_number": 5.17, "oxygen_bond_angstrom": 2.299, "share_of_its_oxygens_on_Si": 0.27, "share_of_its_oxygens_on_Hf": 0.64}}, "Si_O_Si_bridges": 44, "oxygens_on_one_Si": 8, "O_O_bonds": 0}, "structure_from_the_learned_potentials": {"cell_angstrom": [10.5, 10.5, 28.0], "elements": "O O O O O Si Si O O O O O O O Si O O Si O O O Si Si Si Si O O Si O O O Si O Si O O O O O O O Si O O O Si O Si O O Si Si O O Si O Si O O Si Si O O O Si O Si O O Si O Si Hf Hf Hf Hf Hf O O O O Hf O O Hf O Hf Hf Hf O O O O Hf O Hf O O O O O O O O O O O O O O O Hf Hf O Hf O Hf O O O Hf O Hf O O O O Hf O Hf O Hf Hf Hf O O O O O O O O O Hf Li Li O Li Li O Th O O Th O O Li O Li", "tags": "111011110011111000011110100010110000011011011000010000010010110001100001212121212122212122111222111222212211211212212212111122111111212212212211111111111111111", "positions_angstrom": [[2.79, 10.053, 14.525], [2.605, 7.644, 10.458], [2.297, 4.481, 9.953], [6.349, 4.383, 5.76], [6.867, 8.927, 9.311], [2.696, 7.502, 12.081], [0.499, 5.804, 12.964], [6.465, 10.041, 15.125], [3.03, 7.819, 6.112], [0.044, 4.913, 8.49], [10.446, 0.29, 10.018], [8.652, 2.629, 12.34], [7.862, 10.087, 11.567], [5.528, 5.3, 11.346], [1.401, 9.784, 13.686], [4.617, 9.996, 6.28], [5.6, 1.878, 5.766], [1.66, 4.864, 8.546], [2.139, 3.711, 7.514], [2.03, 6.057, 12.449], [7.293, 7.463, 11.439], [5.351, 3.687, 11.58], [2.488, 8.897, 9.447], [7.954, 4.515, 6.024], [6.848, 6.034, 10.747], [3.749, 8.804, 8.461], [10.024, 2.492, 7.446], [2.183, 3.877, 5.893], [5.924, 2.839, 10.284], [4.959, 3.397, 7.839], [1.457, 2.204, 10.904], [9.114, 3.825, 11.435], [3.728, 3.622, 5.463], [8.817, 10.15, 6.16], [9.662, 0.844, 5.428], [1.021, 2.878, 5.298], [1.15, 9.013, 8.458], [5.954, 3.34, 13.014], [6.54, 6.331, 9.197], [2.187, 6.271, 7.951], [8.065, 5.064, 11.176], [2.759, 3.045, 10.532], [5.723, 0.973, 8.238], [9.332, 8.517, 9.887], [0.989, 0.443, 12.602], [6.803, 7.678, 8.311], [1.872, 5.429, 5.485], [10.202, 9.527, 8.942], [5.679, 7.827, 7.142], [2.436, 10.215, 10.414], [5.149, 3.364, 6.211], [10.038, 2.383, 5.818], [9.385, 9.998, 7.661], [8.171, 4.303, 7.639], [5.798, 0.552, 6.656], [3.587, 2.084, 9.513], [9.48, 3.697, 8.387], [8.848, 3.365, 5.278], [10.429, 4.561, 12.094], [4.233, 8.568, 6.947], [7.868, 8.851, 10.639], [9.281, 3.193, 9.905], [7.244, 10.468, 6.277], [8.555, 5.945, 5.507], [9.135, 7.288, 6.227], [3.755, 3.381, 11.758], [5.1, 2.277, 8.986], [8.223, 7.359, 7.586], [0.26, 7.228, 6.404], [1.817, 6.752, 6.44], [8.934, 8.699, 5.425], [1.21, 0.613, 11.004], [0.89, 1.295, 22.286], [5.186, 4.858, 18.616], [3.485, 3.045, 21.201], [10.333, 8.359, 18.5], [8.733, 6.545, 21.178], [3.67, 3.088, 19.03], [2.369, 4.794, 20.906], [3.746, 6.574, 19.084], [7.614, 4.796, 20.893], [2.645, 3.063, 17.174], [4.856, 3.049, 22.675], [7.298, 10.04, 22.711], [6.15, 1.294, 22.297], [8.939, 9.93, 19.074], [3.486, 6.547, 21.198], [7.745, 3.133, 17.171], [8.731, 10.045, 21.177], [2.042, 3.043, 22.722], [6.203, 2.898, 18.481], [1.301, 4.72, 17.31], [0.601, 5.677, 14.611], [6.15, 4.795, 22.295], [10.1, 3.045, 22.653], [0.895, 4.793, 22.288], [1.629, 8.523, 12.719], [6.887, 2.789, 15.47], [0.915, 2.167, 17.493], [4.895, 1.301, 20.716], [4.896, 8.295, 20.714], [7.299, 6.545, 22.709], [2.041, 6.546, 22.715], [3.812, 9.988, 19.122], [7.615, 8.294, 20.89], [10.142, 1.298, 20.696], [3.229, 3.111, 15.271], [9.171, 3.089, 19.009], [10.143, 8.299, 20.698], [8.599, 1.215, 17.095], [0.89, 10.016, 18.319], [6.152, 8.293, 22.293], [7.667, 6.585, 17.117], [7.298, 3.046, 22.711], [0.894, 8.296, 22.286], [3.647, 8.155, 17.0], [3.484, 10.048, 21.198], [4.854, 10.048, 22.67], [1.026, 6.628, 19.012], [2.04, 10.046, 22.719], [10.097, 7.524, 15.041], [8.954, 6.537, 18.854], [4.879, 1.233, 18.633], [8.964, 8.45, 16.892], [10.101, 6.546, 22.652], [4.854, 6.547, 22.674], [6.186, 10.255, 18.211], [5.035, 8.299, 18.53], [3.842, 4.932, 17.1], [2.392, 6.503, 17.518], [6.494, 4.901, 16.95], [10.252, 4.932, 18.614], [8.732, 3.046, 21.178], [10.111, 1.104, 18.543], [2.367, 1.298, 20.903], [10.143, 4.794, 20.7], [6.246, 6.583, 18.802], [2.37, 8.299, 20.905], [4.893, 4.8, 20.715], [0.846, 7.545, 16.703], [10.098, 10.051, 22.652], [7.614, 1.295, 20.9], [9.075, 4.724, 16.946], [7.52, 9.936, 16.746], [0.119, 4.396, 15.752], [2.599, 10.082, 17.555], [3.681, 1.249, 17.066], [3.365, 1.23, 15.096], [8.107, 6.868, 13.102], [6.336, 8.132, 16.876], [5.154, 4.271, 14.939], [5.11, 6.408, 14.834], [0.136, 9.414, 14.631], [4.753, 8.544, 14.79], [9.938, 7.045, 12.997], [4.108, 7.865, 12.757], [8.726, 1.104, 11.252], [8.218, 6.77, 15.154], [7.412, 2.261, 13.616]]}, "structure_after_r2SCAN": {"cell_angstrom": [10.5, 10.5, 28.0], "elements": "O O O O O Si Si O O O O O O O Si O O Si O O O Si Si Si Si O O Si O O O Si O Si O O O O O O O Si O O O Si O Si O O Si Si O O Si O Si O O Si Si O O O Si O Si O O Si O Si Hf Hf Hf Hf Hf O O O O Hf O O Hf O Hf Hf Hf O O O O Hf O Hf O O O O O O O O O O O O O O O Hf Hf O Hf O Hf O O O Hf O Hf O O O O Hf O Hf O Hf Hf Hf O O O O O O O O O Hf Li Li O Li Li O Th O O Th O O Li O Li", "tags": "111011110011111000011110100010110000011011011000010000010010110001100001212121212122212122111222111222212211211212212212111122111111212212212211111111111111111", "positions_angstrom": [[2.616, 9.596, 14.478], [2.532, 7.498, 10.326], [2.254, 4.406, 9.956], [6.349, 4.383, 5.76], [6.858, 8.895, 9.346], [2.574, 7.312, 11.936], [0.444, 5.577, 12.889], [6.281, 9.572, 15.042], [3.03, 7.819, 6.112], [0.044, 4.913, 8.49], [10.456, 0.272, 10.038], [8.589, 2.466, 12.29], [7.836, 10.01, 11.617], [5.47, 5.29, 11.249], [1.237, 9.465, 13.608], [4.617, 9.996, 6.28], [5.6, 1.878, 5.766], [1.66, 4.864, 8.546], [2.139, 3.711, 7.514], [1.951, 5.864, 12.346], [7.318, 7.372, 11.413], [5.351, 3.687, 11.516], [2.476, 8.839, 9.431], [7.954, 4.515, 6.024], [6.83, 5.982, 10.693], [3.749, 8.804, 8.461], [10.024, 2.492, 7.446], [2.183, 3.877, 5.893], [5.916, 2.823, 10.247], [4.959, 3.397, 7.839], [1.514, 2.095, 11.029], [9.027, 3.682, 11.404], [3.728, 3.622, 5.463], [8.817, 10.15, 6.16], [9.662, 0.844, 5.428], [1.021, 2.878, 5.298], [1.15, 9.013, 8.458], [6.013, 3.316, 12.912], [6.56, 6.292, 9.148], [2.187, 6.271, 7.951], [7.987, 4.958, 11.226], [2.744, 2.987, 10.551], [5.723, 0.973, 8.238], [9.336, 8.509, 9.887], [0.92, 0.257, 12.642], [6.803, 7.678, 8.311], [1.872, 5.429, 5.485], [10.202, 9.527, 8.942], [5.679, 7.827, 7.142], [2.437, 10.104, 10.471], [5.149, 3.364, 6.211], [10.038, 2.383, 5.818], [9.385, 9.998, 7.661], [8.171, 4.303, 7.639], [5.798, 0.552, 6.656], [3.568, 2.051, 9.508], [9.48, 3.697, 8.387], [8.848, 3.365, 5.278], [10.386, 4.343, 12.02], [4.233, 8.568, 6.947], [7.873, 8.791, 10.662], [9.222, 3.133, 9.866], [7.244, 10.468, 6.277], [8.555, 5.945, 5.507], [9.135, 7.288, 6.227], [3.765, 3.349, 11.762], [5.076, 2.263, 8.967], [8.223, 7.359, 7.586], [0.26, 7.228, 6.404], [1.817, 6.752, 6.44], [8.934, 8.699, 5.425], [1.217, 0.509, 11.06], [0.575, 0.74, 22.113], [4.903, 4.325, 18.451], [3.169, 2.491, 21.028], [10.066, 7.83, 18.355], [8.418, 5.991, 21.005], [3.353, 2.544, 18.87], [2.053, 4.239, 20.732], [3.442, 6.017, 18.923], [7.298, 4.242, 20.72], [2.348, 2.548, 17.007], [4.54, 2.495, 22.501], [6.982, 9.485, 22.538], [5.834, 0.739, 22.124], [8.614, 9.386, 18.892], [3.17, 5.992, 21.025], [7.435, 2.591, 16.966], [8.416, 9.49, 21.004], [1.727, 2.488, 22.549], [5.883, 2.354, 18.276], [1.008, 4.214, 17.102], [0.538, 5.405, 14.529], [5.835, 4.24, 22.121], [9.784, 2.49, 22.48], [0.579, 4.238, 22.115], [1.456, 8.315, 12.513], [6.535, 2.237, 15.3], [0.617, 1.702, 17.444], [4.58, 0.747, 20.542], [4.58, 7.741, 20.541], [6.983, 5.991, 22.536], [1.725, 5.991, 22.542], [3.494, 9.441, 18.953], [7.299, 7.74, 20.717], [9.827, 0.744, 20.523], [2.915, 2.594, 15.103], [8.824, 2.558, 18.855], [9.827, 7.744, 20.525], [8.329, 0.702, 16.928], [0.592, 9.506, 18.203], [5.836, 7.738, 22.12], [7.405, 6.044, 16.912], [6.983, 2.492, 22.538], [0.579, 7.742, 22.112], [3.404, 7.604, 16.847], [3.168, 9.494, 21.024], [4.539, 9.494, 22.496], [0.728, 6.064, 18.843], [1.724, 9.491, 22.545], [9.891, 7.188, 14.955], [8.664, 5.976, 18.655], [4.556, 0.695, 18.467], [8.731, 7.946, 16.728], [9.786, 5.992, 22.479], [4.539, 5.992, 22.501], [5.87, 9.718, 18.084], [4.756, 7.766, 18.37], [3.561, 4.387, 16.935], [2.112, 5.972, 17.355], [6.218, 4.382, 16.775], [9.955, 4.361, 18.418], [8.416, 2.491, 21.005], [9.807, 0.582, 18.391], [2.051, 0.743, 20.73], [9.827, 4.239, 20.527], [5.95, 6.038, 18.643], [2.054, 7.744, 20.731], [4.577, 4.245, 20.542], [0.625, 7.135, 16.601], [9.783, 9.496, 22.478], [7.298, 0.74, 20.726], [8.806, 4.157, 16.738], [7.277, 9.42, 16.677], [-0.145, 4.013, 15.5], [2.295, 9.514, 17.336], [3.372, 0.727, 16.903], [3.172, 0.753, 14.994], [8.043, 6.346, 12.974], [6.103, 7.612, 16.744], [4.846, 3.796, 14.794], [4.814, 5.935, 14.701], [-0.025, 9.067, 14.541], [4.574, 8.094, 14.685], [9.843, 6.775, 12.924], [3.985, 7.648, 12.609], [8.774, 0.964, 11.217], [8.05, 6.264, 14.994], [7.252, 1.928, 13.418]]}, "run_times": ["melt and quench of 2 cells with the learned potential PET-MAD, 64 runs (159 atoms): 2,558 to 6,768 s each on 4 vCPUs (AMD EPYC, Intel Xeon).", "r²SCAN relaxation, 128 runs (159 atoms): 116 to 1,027 s each on 16 vCPUs (AMD EPYC, Intel Xeon).", "HSE06 single point, 4 runs (159 atoms): 545 to 753 s each on 16 vCPUs (Intel Xeon)."]}